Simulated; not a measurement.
{"material": "amorphous Si₅₀La₃₀Hf₂₀ oxide", "nominal_atomic_percent": {"Hf": 7.02, "La": 10.53, "O": 64.91, "Si": 17.54}, "how_its_cells_were_made": "The learned potential PET-MAD-S 1.6 cooled 6 melts of about 98 atoms (starting temperature 3900 to 4400 K) at 86 to 98 K/ps, with its pressure corrected to DFT's, to 45% of their starting temperature, and then to 300 K in a few ps. VASP, in r²SCAN+rVV10 without spin, then relaxed each glass's atoms and volume at 0 K. Springs kept the hot anions from pairing. So fast a quench leaves more disorder than a real glass has, and the composition may really crystallise or unmix.", "cell": "Number 5 of 6. One cell's values scatter about the glass's.", "atoms_in_the_cell": {"Hf": 6, "La": 12, "O": 66, "Si": 18}, "structure": {"method": "A learned potential's quench, last relaxed in r²SCAN+rVV10 by our DFT code.", "cubic_cell_side_angstrom": 11.254, "positions_angstrom": {"Hf": [[0.16, 11.07, 3.87], [3.15, 9.7, 8.13], [9.0, 3.5, 9.51], [10.06, 7.33, 8.57], [1.95, 8.87, 5.0], [2.64, 1.62, 3.63]], "La": [[6.74, 8.06, 1.04], [2.43, 7.01, 1.51], [6.1, 4.17, 5.94], [7.81, 3.61, 2.21], [5.14, 10.46, 4.68], [0.06, 10.99, 8.29], [8.61, 9.02, 6.07], [9.6, 0.72, 0.94], [4.66, 5.9, 10.06], [1.73, 10.46, 0.24], [10.5, 7.35, 2.79], [10.59, 3.37, 5.02]], "O": [[2.35, 2.48, 7.29], [3.89, 10.61, 10.03], [1.46, 3.32, 3.2], [5.54, 4.81, 1.04], [0.36, 2.83, 0.87], [1.62, 9.59, 9.35], [9.55, 7.81, 10.45], [8.96, 3.0, 0.11], [4.95, 2.47, 7.72], [3.75, 8.98, 6.15], [1.34, 8.1, 3.23], [1.7, 7.11, 5.89], [6.24, 5.52, 8.01], [1.63, 10.04, 6.8], [7.26, 1.61, 7.19], [7.4, 1.1, 1.82], [0.53, 3.89, 9.74], [4.94, 0.65, 2.79], [11.05, 9.41, 4.84], [10.41, 6.7, 6.66], [3.86, 8.29, 3.75], [8.79, 5.47, 9.15], [0.4, 8.41, 0.7], [3.82, 3.19, 2.11], [0.91, 1.19, 10.18], [8.07, 7.5, 7.89], [10.08, 9.2, 7.9], [2.32, 10.81, 3.95], [7.75, 5.34, 4.85], [3.89, 0.18, 7.41], [9.52, 0.9, 6.13], [0.56, 5.43, 1.72], [0.86, 1.48, 4.73], [7.42, 11.05, 5.06], [9.26, 3.38, 7.21], [6.15, 0.58, 9.32], [8.09, 2.49, 4.57], [1.0, 4.63, 6.49], [10.12, 3.59, 2.75], [11.12, 5.63, 4.46], [2.37, 5.77, 10.76], [4.81, 1.63, 0.01], [3.95, 5.71, 3.13], [9.41, 1.48, 8.81], [6.46, 9.85, 2.72], [9.15, 9.19, 1.35], [6.24, 8.76, 6.24], [3.95, 1.62, 5.26], [8.58, 7.78, 4.17], [4.5, 7.53, 0.5], [7.05, 3.12, 9.28], [6.16, 7.04, 3.4], [2.67, 4.87, 8.45], [6.78, 6.86, 10.18], [8.21, 6.07, 2.28], [9.54, 0.56, 3.56], [5.96, 10.63, 0.43], [3.73, 4.28, 6.04], [4.41, 7.88, 8.21], [2.71, 3.02, 10.93], [10.48, 10.37, 10.65], [0.24, 11.15, 1.93], [4.86, 6.63, 5.62], [0.53, 6.42, 9.0], [2.64, 1.11, 1.55], [5.82, 3.95, 3.55]], "Si": [[2.49, 4.12, 7.0], [1.13, 2.68, 10.71], [10.2, 8.93, 0.12], [7.69, 6.5, 3.77], [1.47, 5.28, 9.53], [6.2, 0.02, 1.98], [4.93, 7.93, 6.66], [8.46, 0.94, 4.7], [3.73, 1.67, 6.88], [6.31, 1.94, 8.48], [0.44, 6.12, 5.89], [4.82, 4.46, 2.43], [8.87, 1.83, 7.32], [0.37, 3.89, 2.13], [5.15, 0.2, 10.53], [4.66, 6.94, 4.01], [7.4, 6.34, 8.78], [3.55, 2.23, 0.82]]}}, "density": {"method": "The volume that VASP's r²SCAN+rVV10 gave after the learned potential's quench.", "known_error": "It was 4% from the measured density (root mean square) in 45 oxide glasses and dense films.", "g_per_cm3": 5.01}, "thermal_conductivity": {"method": "Calculated by the harmonic theory of Allen and Feldman, in r²SCAN+rVV10 without spin, by our plane-wave PAW DFT code. That relaxed the cell's atoms again at its volume, to 0.003 eV/Å, and found its force constants by perturbation theory, at 500 eV and Γ. They were interpolated to 4×4×4 wavevectors, with the long-ranged forces of the Born charges. A mode's diffusivity sums its couplings to the others by the heat flux, and we gave that sum's delta function a Gaussian's standard deviation of 1.2 meV, which is four spacings of the lower half of the modes. The modes have Bose–Einstein statistics, and the structure is frozen at every temperature. Anharmonicity, the long free paths of sound waves, any electrons' heat and a film's interfaces are left out.", "known_error": "It usually reads low, and it failed its check on films. For about 55 bulk oxide glasses at room temperature, it gave a median 0.8 of the measured value, and 0.65 to 1.1 for eight in ten. About a quarter of those were measured as diffusivities, which we multiplied by our own heat capacities. For 19 oxide and nitride films the median was 0.8 too, but that range was 0.5 to 1.6, and it predicted the changes between one laboratory's films no better than assuming none. In–Zn and In–Ga–Zn oxides read 0.45 to 0.75, and no oxide of Hf or Zr could be checked. Other temperatures are nearly unchecked, and the cold values can be much lower still, as Si₃N₄'s was at 100 K.", "cautions": ["Some of these results are doubtful; see the notes after them."], "at_300_k_w_per_m_k": 0.61, "along_x_y_and_z_at_300_k_w_per_m_k": [0.638, 0.544, 0.649], "by_temperature_w_per_m_k": {"100 K": 0.342, "150 K": 0.447, "200 K": 0.52, "250 K": 0.572, "300 K": 0.61, "400 K": 0.662, "500 K": 0.694, "600 K": 0.714}, "notes_on_the_results": {"cautions": ["In this cell, some interpolated modes away from Γ are imaginary, and are left out."]}}, "dielectric_response": {"method": "Perturbation theory in r²SCAN+rVV10 by our DFT code, on a shifted 2×2×2 mesh, with the ions' part from the harmonic modes at Γ. One soft mode can dominate that part in a cell.", "known_error": "These weren't themselves checked against measurements. In 356 oxide cells both constants were a median 2% above those of a method in VASP, whose static constant erred by about 25% against measured oxides. That one was 1.6 to 1.8 times too high for five of nine films with much La or Zr, and only 0.4 to 0.6 of the four highest measured constants, those of Nb₂O₅, SrTa₂O₆, LaLuO₃ and a bismuth borate.", "electronic_dielectric_constant": 3.26, "static_dielectric_constant": 14.0, "mean_born_charges_e": {"Hf": 4.57, "La": 4.07, "O": -2.05, "Si": 3.26}}, "run_times": ["r²SCAN+rVV10 relaxation, perturbation theory with a field and Allen–Feldman sums in our DFT code (102 atoms): 625 s on 16 vCPUs (AMD EPYC)."]}